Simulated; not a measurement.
{"formula": "BaGaF5", "space_group": "P2_1", "property": "effective masses", "method": {"name": "r²SCAN without spin–orbit coupling or phonons, as the bare bands' conductivity masses, averaged over each edge's carriers at 300 K", "program": "The DFT code and BoltzTraP2 26.3.1", "known_error": "We have no test on bands as narrow as its holes', whose masses depend strongly on the functional, and whose real carriers often hop as small polarons, while in our tests the electrons' masses of 12 semiconductors were 8% off HSE06's."}, "notes": ["A carrier's mass is the harmonic mean over directions.", "The distance to the next band is the least at one k-point, among the states within 0.1 eV of the edge.", "A density-of-states mass gives the effective density of states at 300 K, and can lie under the conductivity mass where a band isn't parabolic.", "Values are capped at 50 mₑ. A heavier mass is only rough, and the interpolation's noise can make it far too light.", "The remaining notes are on the crystal's structure and ground state.", "The gap of a halide in r²SCAN is typically 25 to 35% too narrow, by our tests."], "structure": {"cell": {"a": 5.402, "b": 9.664, "c": 7.544, "beta": 91.33}, "sites": [["Ba", "2a", 0.0168, 0, 0.3872], ["Ba", "2a", 0.4773, 0.6568, 0.1383], ["Ga", "2a", 0.0226, 0.368, 0.0768], ["Ga", "2a", 0.4683, 0.7631, 0.6277], ["F", "2a", 0.0186, 0.2355, 0.8958], ["F", "2a", 0.0789, 0.4842, 0.2676], ["F", "2a", 0.1799, 0.7415, 0.7888], ["F", "2a", 0.2325, 0.4721, 0.9357], ["F", "2a", 0.2434, 0.7506, 0.4345], ["F", "2a", 0.2568, 0.9488, 0.028], ["F", "2a", 0.2701, 0.267, 0.5303], ["F", "2a", 0.3134, 0.2611, 0.1662], ["F", "2a", 0.4101, 0.9494, 0.6499], ["F", "2a", 0.4823, 0.572, 0.6454]], "relaxed_in": "r²SCAN", "starting_structure": "a guess, made by putting other elements into another crystal's structure, and relaxing or resizing it with learned potentials"}, "values": {"electron_mass_mₑ": 0.56, "electron_masses_by_direction_mₑ": {"at 3° from a": 0.54, "at 3° from the normal to the ab plane": 0.57, "along b": 0.58}, "electron_density_of_states_mass_mₑ": 0.56, "effective_density_of_conduction_states_at_300_K_per_cm3": 1e+19, "conduction_bottom_at": "Γ", "distance_to_the_next_conduction_band_eV": 1.03, "hole_mass_mₑ": 15, "hole_masses_by_direction_mₑ": {"at 7° from [10−1]": 8.1, "along b": 16, "at 12° from [101]": "over 50"}, "hole_density_of_states_mass_mₑ": 12, "effective_density_of_valence_states_at_300_K_per_cm3": 1e+21, "valence_top_at": "Γ", "distance_to_the_next_valence_band_eV": 0.0}, "ground_state": {"method": "r²SCAN", "program": "dft", "energy_above_hull_meV_per_atom": 13, "magnetic_order": "none"}, "notes_on_the_results": {"notes": ["Holes, whose edge lies at Γ: 8.13 mₑ at 7° from [10−1], 15.5 along b and 52 at 12° from [101], with a harmonic mean of 14.5. Their density-of-states mass, with all bands and valleys, is 11.8 mₑ. At the edge's own wavevector, the next band lies 0.07 eV lower. Among the states within 0.1 eV of the edge, that vertical distance falls to zero.", "The remaining notes are on the crystal's structure and ground state.", "The crystal lies 13 meV per atom above another structure of this formula, a measured one (COD 1529817) in space group P2_12_12_1."]}, "run_times": {"this_property": ["r²SCAN single point with band energies, 5 runs (28 atoms, 24 k-points): from 27 s (bands at 52 k-points) to 1.7 min (bands at 320 k-points) on 16 vCPUs (AMD EPYC), summing to 5.2 min.", "BoltzTraP2, band interpolation and Boltzmann transport (28 atoms, 14 bands, 378 irreducible k-points): 5 s on 4 vCPUs (AMD EPYC).", "Together these used 84 vCPU-minutes."]}}